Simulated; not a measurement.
{"formula": "ScSnMoO6", "space_group": "P4_2nm", "property": "Bader charges", "method": {"name": "r²SCAN+U (U = 2.7 eV on Mo), with Bader's analysis of the density", "program": "our DFT code", "known_error": "In our tests on over 100 crystals, our DFT code's and VASP's mean charges of an element differed by 0.01 e in the median, and by about 0.3 e at most, in perchlorates, where our DFT code's match a calculation with all the electrons."}, "notes": ["A Bader charge is not an oxidation state: in a salt it's usually smaller, and in an alloy it also counts how the atoms share the space.", "Our own script averages the atoms' charges, and gives any maximum of the density on a bond between two like atoms of a non-metal or metalloid to those atoms.", "The values leave out spin–orbit coupling.", "The remaining notes are on the crystal's structure and ground state.", "The gap in r²SCAN+U may be too narrow, but a U on Mo or W can also open a gap in a crystal that is really a metal.", "r²SCAN+U can choose the wrong magnetic order, or give one to a crystal that really has none.", "A U can give moments to a compound with one d electron that really has none, as it does the metal SrVO₃, and VO₂, whose ions really pair."], "values": {"mean_charges_e": {"Sc": 2.15, "Sn": 2.6, "Mo": 2.72, "O": -1.24}, "mean_basin_volumes_Å3": {"Sc": 8.4, "Sn": 10.0, "Mo": 9.4, "O": 13.0}}, "structure": {"cell": {"a": 4.71, "c": 9.556}, "sites": [["Sc", "2a", 0, 0, 0], ["Sn", "2a", 0, 0, 0.3368], ["Mo", "2a", 0, 0, 0.6691], ["O", "4c", 0.1894, 0.1894, 0.5093], ["O", "4c", 0.1943, 0.1943, 0.8312], ["O", "4c", 0.2106, 0.2106, 0.1744]], "relaxed_in": "r²SCAN+U (U = 2.7 eV on Mo)", "starting_structure": "a calculated one from the Alexandria database"}, "ground_state": {"method": "r²SCAN+U", "program": "our DFT code", "energy_above_hull_meV_per_atom": 28, "magnetic_order": "antiferromagnetic"}, "run_times": {"this_property": ["Our DFT code, r²SCAN+U single point with Bader charges (18 atoms, 192 k-points, spin-polarised): 38 s on 16 vCPUs (AMD EPYC)."]}}